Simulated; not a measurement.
{"material": "NbO on InGaAs₂(110)", "family": "metallic compounds on III–V and II–VI semiconductors", "design": {"semiconductor": "InGaAs2", "face": "(110)", "contact": "NbO"}, "name": "NbO on InGaAs₂(110)", "semiconductor": "InGaAs2", "semiconductor_face": "(110)", "contact": "NbO", "contact_structure": "relaxed from COD 1010410", "contact_space_group": "Pm-3m", "spin": "none, so any magnetic order is left out", "terminating_element": null, "segregated_element": null, "method": "Periodic cells of alternating semiconductor and contact, each with two interfaces and its own orientation of the contact, which takes the strain. The learned potential PET-MAD chose each cell's endings and arrangement. Our DFT code then relaxed all but the semiconductor's middle in r²SCAN (PAW, 480 eV). A barrier joins r²SCAN's Fermi level to the bulk's HSE06 band edges through the electrostatic potential in that middle, with spin–orbit coupling in the valence edge. It and the interface energy are means of the cell's two interfaces. The interface energy is against the bulk semiconductor and the strained contact, whose strain energy is the learned potential's, at the chemical potentials given, which are in the middle of any range that is left free, and against the pure element for any added atoms. That with no reservoir has each cell at the potentials that favour it least, of those that the two crystals allow with the difference between the two mixed elements held as given. A relaxation has settled once its forces are under 0.12 eV/Å and the next step promises under 0.03 eV, or once they are under 0.35 eV/Å and two steps have gained under 0.03 eV.", "check_against_measurements": {"summary": "This method failed its comparison with measurements on such contacts. Against 47 published barriers of cleanly laid contacts on III–V crystals, nearly all pure metals and two on an antimony-covered face, it was 0.30 eV off (root mean square), and 0.19 eV too low on average. The difference between two contacts on one crystal was 0.22 eV off, which is worse than the 0.17 eV of predicting none, though the difference between two semiconductors under one metal did beat that. These compounds, the ordered alloys and interface energies are unchecked. So these values are this method's, and aren't known to be a real contact's.", "properties": {}}, "notes": ["arsenic's chemical potential is against its layers as r²SCAN relaxed them, which lie much further apart than in grey arsenic", "every interface is clean and at 0 K; the search lets the outer 3 to 4 Å of each crystal mix, which for a reactive metal can take up most or all of the contact, as that may be only 11 Å thick", "the search is short and can miss the lowest arrangement, and the barriers have no image lowering or band bending", "the k-mesh is shifted to leave out the zone's centre, so states at a band's very edge aren't sampled; a negative barrier means that the Fermi level lies in the band, and its size is rough", "VASP supplied the band edges' small steps from the k-mesh to the true extrema, and the spin–orbit shift", "the two mixed elements' chemical potentials differ as the energies of formation of InAs and GaAs do, or as nearly as the contact allows", "InGaAs₂ is an ordered crystal, which stands for the alloy with equal parts"], "caution": "Some of these results are doubtful; see the notes after them.", "electron_barrier_eV": -0.28, "hole_barrier_eV": 0.8, "hse06_band_gap_eV": 0.52, "interface_energy_J_per_m2": -0.72, "interface_energy_with_no_reservoir_J_per_m2": 1.8, "values_are": "means over the cells", "cells_without_a_result": 0, "barrier_standard_error_eV": 0.29, "barrier_standard_error_is": "from the difference between a cell's two interfaces", "chemical_potentials_against_the_elements_eV": {"In": -0.36, "Ga": -0.49, "As": -0.36, "Nb": -2.22, "O": -2.22}, "cells": [{"contact_face": "(110)", "contact_strains_percent": [-0.7, -1.5], "area_angstrom2": 49.2, "formula": "As23Ga11In12Nb22O29", "electron_barrier_eV": -0.28, "hole_barrier_eV": 0.8, "interface_energy_J_per_m2": -0.72, "rough_electron_barriers_at_the_semiconductors_upper_and_lower_faces_from_the_field_in_its_middle_eV": [-0.57, 0.0], "k_mesh": [4, 4, 1], "largest_force_eV_per_angstrom": 0.085, "relaxation_settled": true, "thickest_mixed_layer_angstrom": 1.7, "contact_atoms": 51, "contact_atoms_over_3.6_angstrom_from_the_semiconductors": 34, "structure_from_the_learned_potential": {"lattice_angstrom": [[4.154, 5.92, 0.0], [-4.154, 5.92, 0.0], [0.313, -3.173, 37.237]], "species": ["Nb", "O", "O", "Nb", "Nb", "Nb", "O", "O", "O", "O", "O", "Nb", "As", "Nb", "Ga", "O", "O", "O", "As", "As", "In", "In", "Ga", "Ga", "As", "As", "As", "In", "As", "In", "Ga", "As", "Ga", "As", "As", "In", "As", "In", "Ga", "As", "Ga", "As", "As", "In", "As", "In", "Ga", "As", "Ga", "As", "As", "As", "In", "In", "Ga", "Ga", "As", "As", "In", "In", "As", "As", "O", "O", "O", "O", "Nb", "Nb", "Nb", "Nb", "O", "O", "O", "O", "O", "O", "O", "Nb", "Nb", "Nb", "Nb", "O", "O", "Nb", "Nb", "Nb", "Nb", "O", "O", "O", "O", "Nb", "Nb", "O", "O", "Nb", "Nb"], "cartesian_positions_angstrom": [[-0.281, 0.193, -14.525], [-2.414, 6.195, -14.514], [1.779, 3.295, -14.467], [-0.397, 6.142, -14.387], [-0.21, 3.355, -14.399], [-0.376, 9.234, -14.298], [1.741, 6.287, -14.388], [-2.384, 3.225, -14.347], [-0.166, 4.714, -12.928], [-0.175, 10.732, -12.905], [-0.421, 1.636, -12.986], [1.661, 7.988, -12.627], [-0.889, 7.712, -12.021], [-0.297, 12.023, -11.372], [0.066, 5.627, -11.274], [1.953, 6.334, -11.369], [-2.176, 3.276, -11.365], [-3.615, 7.344, -10.409], [-0.178, 10.461, -9.283], [0.142, 4.472, -9.179], [-2.045, 8.588, -9.525], [-2.108, 3.233, -9.207], [-0.033, 11.831, -7.237], [0.028, 5.956, -7.209], [2.079, 7.322, -7.321], [-2.079, 7.228, -7.289], [0.0, 10.478, -5.193], [-2.077, 8.88, -5.193], [0.0, 4.557, -5.193], [-2.077, 2.96, -5.193], [-4.154, 5.92, -3.116], [-2.077, 7.283, -3.116], [0.0, 5.92, -3.116], [2.077, 7.283, -3.116], [0.0, 10.478, -1.038], [-2.077, 8.88, -1.038], [0.0, 4.557, -1.038], [-2.077, 2.96, -1.038], [-4.154, 5.92, 1.038], [-2.077, 7.283, 1.038], [0.0, 5.92, 1.038], [2.077, 7.283, 1.038], [0.0, 10.478, 3.116], [-2.077, 8.88, 3.116], [0.0, 4.557, 3.116], [-2.077, 2.96, 3.116], [-4.154, 5.92, 5.193], [-2.077, 7.283, 5.193], [0.0, 5.92, 5.193], [2.077, 7.283, 5.193], [-0.003, 10.456, 7.244], [-0.003, 4.536, 7.253], [2.073, 8.856, 7.288], [-2.08, 8.856, 7.288], [-0.008, 11.826, 9.281], [-0.007, 5.9, 9.298], [-2.087, 7.244, 9.393], [2.074, 7.245, 9.394], [-2.115, 9.071, 11.25], [2.114, 9.072, 11.252], [-0.0, 10.525, 11.363], [0.002, 4.741, 11.474], [1.817, 2.863, 13.536], [-1.836, 2.867, 13.538], [-2.303, 6.054, 13.74], [2.295, 6.058, 13.742], [-0.005, 11.474, 13.907], [-0.008, 3.44, 13.929], [2.36, 7.462, 15.058], [-2.382, 7.463, 15.056], [-0.01, 10.331, 15.42], [-0.018, 4.638, 15.408], [0.001, 7.49, 15.452], [-2.081, 6.057, 16.803], [2.064, 6.06, 16.796], [2.061, 8.948, 16.802], [-2.078, 8.936, 16.789], [-0.006, 3.017, 16.749], [-0.007, 11.977, 16.762], [-0.006, 9.022, 16.918], [-0.007, 5.945, 16.92], [-0.012, 7.482, 18.364], [-0.013, 1.594, 18.336], [2.051, 4.533, 18.292], [-2.07, 4.534, 18.308], [-0.009, 5.97, 19.835], [0.012, 11.97, 19.896], [-2.092, 8.991, 19.809], [2.073, 8.933, 19.81], [-2.079, 6.05, 19.81], [2.08, 5.989, 19.801], [0.0, 9.01, 19.786], [-0.017, 3.057, 19.904], [-0.036, 4.558, 21.398], [0.004, 10.455, 21.324], [-2.144, 7.554, 21.399], [2.124, 7.425, 21.392]]}, "structure_relaxed_in_r2scan": {"lattice_angstrom": [[4.154, 5.92, 0.0], [-4.154, 5.92, 0.0], [0.228, -3.362, 37.134]], "species": ["Nb", "O", "O", "Nb", "Nb", "Nb", "O", "O", "O", "O", "O", "Nb", "As", "Nb", "Ga", "O", "O", "O", "As", "As", "In", "In", "Ga", "Ga", "As", "As", "As", "In", "As", "In", "Ga", "As", "Ga", "As", "As", "In", "As", "In", "Ga", "As", "Ga", "As", "As", "In", "As", "In", "Ga", "As", "Ga", "As", "As", "As", "In", "In", "Ga", "Ga", "As", "As", "In", "In", "As", "As", "O", "O", "O", "O", "Nb", "Nb", "Nb", "Nb", "O", "O", "O", "O", "O", "O", "O", "Nb", "Nb", "Nb", "Nb", "O", "O", "Nb", "Nb", "Nb", "Nb", "O", "O", "O", "O", "Nb", "Nb", "O", "O", "Nb", "Nb"], "cartesian_positions_angstrom": [[-0.195, 0.231, -14.499], [-2.337, 6.239, -14.481], [1.846, 3.355, -14.454], [-0.328, 6.19, -14.35], [-0.154, 3.415, -14.369], [-0.291, 9.311, -14.268], [1.838, 6.338, -14.332], [-2.315, 3.26, -14.336], [-0.122, 4.756, -12.9], [-0.139, 10.811, -12.883], [-0.212, 1.722, -13.005], [1.839, 7.94, -12.566], [-0.818, 7.76, -12.02], [-0.35, 12.201, -11.418], [0.018, 5.64, -11.204], [1.868, 6.256, -11.313], [-2.027, 3.239, -11.316], [-3.689, 7.426, -10.309], [-0.175, 10.488, -9.32], [0.118, 4.484, -9.107], [-2.035, 8.622, -9.524], [-2.133, 3.259, -9.152], [-0.034, 11.811, -7.27], [0.019, 5.982, -7.191], [2.079, 7.318, -7.298], [-2.088, 7.243, -7.277], [0.0, 10.478, -5.193], [-2.077, 8.88, -5.193], [0.0, 4.557, -5.193], [-2.077, 2.96, -5.193], [-4.154, 5.92, -3.116], [-2.077, 7.283, -3.116], [0.0, 5.92, -3.116], [2.077, 7.283, -3.116], [0.0, 10.478, -1.038], [-2.077, 8.88, -1.038], [0.0, 4.557, -1.038], [-2.077, 2.96, -1.038], [-4.154, 5.92, 1.038], [-2.077, 7.283, 1.038], [0.0, 5.92, 1.038], [2.077, 7.283, 1.038], [0.0, 10.478, 3.116], [-2.077, 8.88, 3.116], [0.0, 4.557, 3.116], [-2.077, 2.96, 3.116], [-4.154, 5.92, 5.193], [-2.077, 7.283, 5.193], [0.0, 5.92, 5.193], [2.077, 7.283, 5.193], [0.0, 10.472, 7.237], [0.0, 4.542, 7.262], [2.074, 8.856, 7.288], [-2.073, 8.856, 7.288], [-0.0, 11.881, 9.24], [0.001, 5.848, 9.35], [-2.057, 7.256, 9.386], [2.057, 7.257, 9.386], [-2.119, 9.06, 11.272], [2.119, 9.06, 11.274], [-0.0, 10.542, 11.273], [0.0, 4.749, 11.536], [1.877, 2.726, 13.443], [-1.872, 2.724, 13.444], [-2.316, 5.865, 13.853], [2.31, 5.863, 13.85], [-0.002, 11.289, 13.816], [0.003, 3.233, 13.953], [2.3, 7.386, 15.021], [-2.298, 7.39, 15.022], [-0.003, 10.213, 15.376], [-0.004, 4.516, 15.354], [0.0, 7.385, 15.392], [-2.08, 5.909, 16.746], [2.078, 5.919, 16.737], [2.066, 8.791, 16.76], [-2.066, 8.785, 16.758], [-0.002, 2.904, 16.758], [0.001, 11.779, 16.839], [0.001, 8.911, 16.872], [-0.003, 5.803, 16.848], [-0.005, 7.345, 18.302], [0.0, 1.448, 18.29], [2.056, 4.406, 18.211], [-2.06, 4.4, 18.232], [-0.011, 5.826, 19.784], [0.016, 11.79, 19.808], [-2.082, 8.857, 19.736], [2.076, 8.804, 19.741], [-2.072, 5.894, 19.765], [2.076, 5.845, 19.756], [0.007, 8.86, 19.747], [-0.012, 2.93, 19.843], [-0.022, 4.412, 21.318], [0.019, 10.314, 21.256], [-2.11, 7.432, 21.328], [2.109, 7.288, 21.316]]}}], "notes_on_the_results": {"notes": ["at electron barriers under 0.17 eV the Fermi level is inside r²SCAN's own conduction band, whose electrons may hold the barrier up", "in its cell the two crystals have mixed, so the interface isn't abrupt: the barrier there is that of the mixed layer found, and not of the contact's own crystal and face, and the interface energy includes the heat of that reaction, as far as this thin cell and short search let it go", "the search could add or remove atoms at the chemical potentials given, as if from a reservoir, and the interface energy includes what that gained; had the two crystals been their only source, with pure elements left over or the alloy's proportions shifted, the same cells would give 1.80 J/m², or less if those elements reacted in turn", "the calculated gap is 0.2 to 0.4 eV narrower than the measured one"]}, "run_times": ["structure search with the learned potential PET-MAD, 3 runs (97 to 163 atoms): 508 to 1,087 s each on 16 vCPUs (AMD EPYC).", "r²SCAN relaxation in our DFT code (97 atoms): 219 s on 16 vCPUs (AMD EPYC).", "r²SCAN single point in our DFT code (97 atoms): 258 s on 16 vCPUs (AMD EPYC)."]}